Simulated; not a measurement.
{"formula": "Ag2In2TeSe3", "space_group": "C2", "property": "surface energy and band edges", "of": {"face": "(0 0 1)", "terminations": ["Se, with In at 0.70 Å beneath it as cut", "Ag, with Te at 0.74 Å beneath it as cut"]}, "method": {"name": "r²SCAN+rVV10 on a slab, with HSE06 for the band edges that are marked so", "program": "dft", "known_error": "In our tests on ten faces, ionisation energies were on average 0.4 eV off in HSE06 and 0.8 in r²SCAN, and up to 1.1 and 1.7 too low (MgO), and seven faces' affinities 0.3 and 0.4 eV off on average, and up to 0.9 and 1.2; the surface energy is untested."}, "notes": ["The cut breaks 7.2 Ag–Se (2.64 to 2.66 Å) and 2.4 In–Te (2.78 Å) bonds per nm², for the two new faces together.", "The slab's two sides differ, so its energy and stress are their means, and any pair of numbers is in the order of the terminations.", "The slab is bare and stoichiometric. A learned potential (PET-OMat) chose its cut and starting positions, from which r²SCAN+rVV10 relaxed it, with its middle held. A reconstruction may have been missed.", "The values leave out spin–orbit coupling.", "The remaining notes are on the crystal's structure and ground state.", "r²SCAN+rVV10 puts Cu's and Ag's filled d levels too high, so such a compound's gap is typically 0.6 to 1.1 eV too narrow, and can close."], "caution": "Some of these results are doubtful; see the notes after them.", "structure": {"cell": {"a": 13.485, "b": 6.165, "c": 6.248, "beta": 116.81}, "sites": [["Ag", "4c", 0.1331, 0, 0.8679], ["In", "4c", 0.1272, 0.5196, 0.3848], ["Te", "2a", 0, 0.2526, 0], ["Se", "2b", 0, 0.7603, 0.5], ["Se", "4c", 0.2507, 0.2659, 0.7412]], "relaxed_in": "r²SCAN+rVV10", "starting_structure": "a calculated one from the Open Quantum Materials Database", "slab": {"atoms": 32, "thickness_A": 22.3, "surface_cell": {"a": 6.17, "b": 7.41, "gamma": 65.4}}}, "values": {"mean_surface_energy_J_per_m2": 0.43, "ionisation_energy_eV": [5.63, 5.33], "electron_affinity_eV": [5.22, 4.92], "ionisation_energy_hse06_eV": [5.95, 5.63], "electron_affinity_hse06_eV": [5.02, 4.71], "mean_tensile_surface_stress_averaged_over_directions_N_per_m": 0.3, "outer_atoms_move_out_from_slab_middle_A": [{"Se": -0.14}, {"Ag": -1.11}]}, "ground_state": {"method": "r²SCAN+rVV10", "program": "dft", "energy_above_hull_meV_per_atom": 8, "magnetic_order": "none"}, "notes_on_the_results": {"notes": ["Relaxing forms new Ag–Ag bonds of 2.95 Å.", "It moves Ag atoms by up to 1.4 Å, so the values are of a face that has rearranged, and may no longer end as it was cut."]}, "run_times": {"this_property": ["The learned potential PET-OMat, first guess at the structure, which DFT may not use (8 atoms): 11 s on 4 vCPUs (Intel Xeon).", "The learned potential PET-OMat, screening and relaxations of candidate slabs, 3 runs (at most 128 atoms): from 55 s (1 face) to 4.7 min (15 faces) on 16 vCPUs, summing to 6.8 min.", "r²SCAN+rVV10 single point, 14 runs (cell with vacuum): from 22 s (24 atoms, 9 k-points) to 65 s (32 atoms, 20 k-points) on 16 vCPUs (AMD EPYC), summing to 10 min.", "r²SCAN+rVV10 single point, 4 runs: from 40 s (8 atoms, 140 k-points) to 1.7 min (24 atoms, 20 k-points, cell with vacuum) on 4 vCPUs, summing to 4.4 min.", "r²SCAN+rVV10 relaxation in a fixed cell (24 atoms, 12 k-points, cell with vacuum, 7 steps): 1.8 min on 4 vCPUs (AMD EPYC 9R45).", "r²SCAN+rVV10 relaxation in a fixed cell, 7 runs (12 k-points, cell with vacuum): from 52 s (24 atoms, 6 steps) to 84 s (32 atoms, 7 steps) on 16 vCPUs (AMD EPYC), summing to 7.2 min.", "r²SCAN+rVV10 single point with band energies, 4 runs (32 atoms, 20 k-points, bands at 20 k-points, cell with vacuum): 68 to 84 s each on 16 vCPUs (AMD EPYC), summing to 5.0 min.", "r²SCAN+rVV10 single point with band energies (8 atoms, 75 k-points, bands at 1 k-point): 14 s on 4 vCPUs (AMD EPYC).", "HSE06 single point with band energies (8 atoms, 75 k-points, bands at 1 k-point): 39 s on 16 vCPUs (AMD EPYC).", "HSE06 single point, 4 runs: from 1.7 min (8 atoms, 75 k-points) to 14 min (24 atoms, 9 k-points, cell with vacuum) on 16 vCPUs (AMD EPYC), summing to 41 min.", "Together these used 19 vCPU-hours.", "These runs were for 4 cuts of its faces together."]}}